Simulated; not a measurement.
{"formula": "CdZn7Se8", "space_group": "F-43m", "property": "Pockels effect", "method": {"name": "r²SCAN perturbation theory for χ⁽²⁾, the Raman tensors, the Born charges and the vibrations at Γ, in a clamped cell at 0 K and at low optical frequency", "program": "The DFT code, with our own scripts for combining those by Veithen, Gonze and Ghosez's formula", "known_error": "In our tests on ten bulk crystals with gaps over 1.5 eV in r²SCAN, a main entry was typically 16% from the measured one and 0.6 to 1.3 times it, but three or four times off against films of AlN and GaN, and other entries were rougher."}, "notes": ["r is in Voigt's notation, with x, y and z along a, b and c. Symmetry gives the entries that aren't listed, and all change sign in the inverted crystal.", "Each largest value is over all polarisations of the light and directions of the field. The field's sense, which isn't given, is the one that makes r positive, and its parts' signs follow that.", "A field E changes the refractive index n by −n³rE/2.", "A direction in square brackets is a lattice vector's.", "The remaining notes are on the crystal's structure and ground state.", "The gap in r²SCAN is typically 20 to 30% too narrow, by our tests."], "values": {"largest_r_pm_per_V": 3.08, "largest_n3r_pm_per_V": 50.3, "largest_n3r_over_the_permittivity_along_the_field_pm_per_V": 5.22, "of_the_largest_r": {"light_polarised": "along [111]", "field": "along [111]", "electrons_part_pm_per_V": 2.71, "ions_part_pm_per_V": 0.36, "clamped_permittivity_along_the_field": 9.64, "vibrations_that_give_most": [{"frequency_cm-1": 198, "part_pm_per_V": 0.12, "kinetic_energy": "51% on Se and 46% on Zn"}, {"frequency_cm-1": 194, "part_pm_per_V": 0.09, "kinetic_energy": "53% on Se and 47% on Zn"}, {"frequency_cm-1": 214, "part_pm_per_V": 0.06, "kinetic_energy": "66% on Se and 27% on Zn"}]}, "r_pm_per_V": {"r41": 2.66}, "electrons_parts_pm_per_V": {"r41": 2.35}, "ions_parts_pm_per_V": {"r41": 0.31}, "refractive_index": 2.539}, "structure": {"cell": {"a": 11.452}, "sites": [["Cd", "4a", 0, 0, 0], ["Zn", "4b", 0.5, 0.5, 0.5], ["Zn", "24g", 0.0007, 0.25, 0.25], ["Se", "16e", 0.3749, 0.3749, 0.3749], ["Se", "16e", 0.8692, 0.8692, 0.8692]], "relaxed_in": "r²SCAN", "starting_structure": "an ordered model of a disordered alloy, made by putting other elements into a structure from the Materials Project or the Crystallography Open Database and relaxing it with the learned potential PET-OMat"}, "ground_state": {"method": "r²SCAN", "program": "dft", "energy_above_hull_meV_per_atom": 12, "magnetic_order": "none"}, "notes_on_the_results": {"notes": ["The electrons' response keeps r²SCAN's own gap, which is about 1.7 eV on its k-mesh, though a mesh can miss the band edges. The cell is clamped, as above its acoustic resonances, so the part that a piezoelectric strain adds is left out.", "The product n³r is largest for about the same light and field as r.", "The ratio of n³r to the clamped permittivity along the field is largest for about the same light and field as r."]}, "run_times": {"this_property": ["r²SCAN DFPT Raman tensors and χ⁽²⁾ with their ground state (16 atoms, 3×3×3 k-mesh, 5×5×5 k-mesh for the density and further k-points of its own for the field's response): 9.8 min on 16 vCPUs (AMD EPYC).", "r²SCAN DFPT Γ-point phonons, permittivity and Born charges with their ground state (16 atoms, 4×4×4 k-mesh, further k-points of its own for the field's response): 78 s on 16 vCPUs (AMD EPYC).", "Together these used 3.0 vCPU-hours."]}}